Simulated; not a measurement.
{"formula": "Ca6HfO8", "space_group": "Fm-3m", "property": "point defect", "of": {"defect": "Ca vacancy"}, "method": {"name": "HSE06 supercell at one k-point, with the atoms held where r²SCAN left them after a search in PBEsol, and corrected for its size", "program": "VASP 6.6.1, with our DFT code for the band gap and the permittivities, and pydefect 0.10.1 for the correction", "known_error": "This sort of defect wasn't checked systematically, but donors' levels deeper than 0.1 eV were 0.3 eV from measured ones on average, and anion vacancies' 0.5 eV; it binds localised holes less deeply than our study in r²SCAN, by up to 2 eV in the widest gaps."}, "notes": ["At a charge of 0 or above, the vacancy's holes can bond the anions around it in many ways. So further starting structures brought those anions together, or moved one towards the empty site. The most promising new structures, if any, were also relaxed in r²SCAN, and count where it finds them clearly lower. A still lower one isn't ruled out.", "Only the nearest neighbours are listed, so longer bonds may be left out.", "The remaining notes are on the crystal's structure and ground state.", "The gap in r²SCAN is typically 20 to 30% too narrow, by our tests."], "caution": "Some of these results are doubtful; see the notes after them.", "values": {"host_band_gap_eV": 5.85, "stable_charges": null, "transition_levels": [{"charges": "+1/0", "above_valence_band_eV": null, "below_conduction_band_eV": null}, {"charges": "0/-1", "above_valence_band_eV": null, "below_conduction_band_eV": null}, {"charges": "-1/-2", "above_valence_band_eV": 1.13, "below_conduction_band_eV": 4.71}]}, "structure": {"cell": {"a": 9.529}, "sites": [["Ca", "24d", 0, 0.25, 0.25], ["Hf", "4a", 0, 0, 0], ["O", "8c", 0.25, 0.25, 0.25], ["O", "24e", 0.2202, 0, 0]], "relaxed_in": "r²SCAN", "starting_structure": "a calculated one from the Materials Project"}, "ground_state": {"method": "r²SCAN", "program": "our DFT code", "energy_above_hull_meV_per_atom": 12, "magnetic_order": "none"}, "notes_on_the_results": {"notes": ["Charges from +2 to −2 were calculated, in a supercell of 60 atoms whose images lie 9.5 Å apart. There, at one mean-value k-point, away from Γ, VASP relaxed 31 defect structures with PBEsol, and then, with r²SCAN, the best at each charge that the defect held. A relaxation stops, often at its first step in the second functional, once it is predicted to gain under 4 meV more in the first or 8 meV in the second, and that gain is counted. One that runs out of steps may have up to 50 meV left. The size correction (after Kumagai and Oba) uses a static permittivity of 12.4.", "VASP then ran HSE06 on five of the defect's structures and on the perfect cell, with the atoms held. Those are the states that were stable in r²SCAN or might become so, and the hybrid hasn't tested any other charge. The valence-band top is the perfect cell's highest level, moved by r²SCAN's step from its k-point to the true top, and the gap of 5.8 eV is HSE06's by our DFT code. These values leave out spin–orbit coupling, which narrows the ground state's gap by 0.04 eV.", "The study in r²SCAN has these doubts. The closed shell at a charge of 0 came out unstable beside a stable open one, from whose structure it wasn't started. So a lower form or spin of it may have been missed, and its energy and levels aren't settled. By this method a hole also traps itself in the perfect crystal, by 0.51 eV, so no more than the rest of its depth binds it to the defect. The hybrid ran only on its structures, so a level beside a charge of 0 isn't settled here either.", "As the Fermi level rises through the gap, the defect's charge seems to go from +1 to 0, then −1, then −2. (+1/0) isn't settled, and came out 0.70 eV above the valence-band top and 5.14 eV below the conduction-band bottom. (0/−1) isn't settled, and came out 0.84 eV above the valence-band top and 5.01 eV below the conduction-band bottom. (−1/−2) lies 1.13 eV above the valence-band top and 4.71 eV below the conduction-band bottom.", "Counting from the valence-band top, the study from r²SCAN's energies, in the same gap, has (+1/−1) unsettled at 0.50 eV; (−1/−2) at 1.63 eV. That study's energy at a charge of −1 isn't plain r²SCAN's, whose self-interaction tends to spread a carrier. The trapped hole's energy is taken from its orbital, as calculated in the same structure without that carrier. Not all of that study's levels are settled.", "At a charge of −2, its 6 nearest O (at first 2.39 Å away) move about 0.15 Å outwards. At a charge of −1, with one unpaired electron and 70% of the atoms' spin on one O, its 6 nearest O (at first 2.39 Å away) move about 0.15 Å outwards. At a charge of 0, its 6 nearest O (at first 2.39 Å away) move by up to 0.2 Å outwards and 0.6 Å inwards, and two O have formed a bond of 1.53 Å. At a charge of +1, with one unpaired electron and 81% of the atoms' spin on three O, one O atom nearby moves 1.8 Å towards the site, and then has 1 O at 1.44 Å.", "At a charge of +1, HSE06 leaves a force of 1.1 eV/Å, net of any in the perfect cell, on an atom, so that state might gain up to some tenths of an eV by relaxing. With self-interaction taken out, the study in r²SCAN traps a hole 1.63 eV from the valence-band top, at a charge of −1. Methods can differ by half an eV or more on such a carrier, even on one structure.", "HSE06 often makes so wide a gap too narrow, by a few tenths of an eV or, in the widest, by over 2 eV, so levels may lie further from one edge or both than is given, and one just inside the true gap may be missed."]}, "run_times": {"this_property": ["Our DFT code, r²SCAN single point (15 atoms, 4×4×4 k-mesh): 7 s on 4 vCPUs (AMD EPYC).", "Our DFT code, HSE06 single point (15 atoms, 3×3×3 k-mesh): 24 s on 16 vCPUs (AMD EPYC).", "Our DFT code, r²SCAN single point with band energies (15 atoms, 5×5×5 k-mesh, bands at 4 k-points): 7 s on 4 vCPUs (AMD EPYC).", "Our DFT code, r²SCAN DFPT Γ-point phonons, permittivity and Born charges with their ground state (15 atoms, 4×4×4 k-mesh, further k-points of its own for the field's response): 23 s on 16 vCPUs (AMD EPYC).", "pydefect, finite-size charge corrections, 41 runs: 2 to 11 s each on 4 vCPUs (AMD EPYC), summing to 2.3 min.", "Its runs, timed or not, include those on the perfect crystal, and the semilocal search for the defect's structures."]}}